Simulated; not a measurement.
{"formula": "Mo5Cr", "space_group": "Cmmm", "property": "magnetic moments under pressure", "method": {"name": "r²SCAN, from cells of slightly less and more volume with the shape and atoms relaxed, at 0 K", "program": "dft", "known_error": "In our tests of r²SCAN on three strongly magnetic metals, the net moment's fall with pressure was within 12% of the measured one in two of them, but three times too small in YFe₂, and in 29 crystals whose d ln m/d ln V was 1 or more, another meta-GGA found no magnetic order in half, and typically differed by a factor of two in the rest."}, "notes": ["The remaining notes are on the crystal's structure and ground state.", "r²SCAN puts the magnetic metals Cr, Fe and Co too low in energy beside many of their compounds, so one that has been made can seem unstable, most of all where that element is among its competing phases.", "r²SCAN can give a metal moments that are too large, or that the real one lacks, and can choose the wrong order."], "structure": {"cell": {"a": 4.4, "b": 13.176, "c": 3.117}, "sites": [["Mo", "2a", 0, 0, 0], ["Mo", "4i", 0, 0.3357, 0], ["Mo", "4j", 0, 0.1648, 0.5], ["Cr", "2c", 0.5, 0, 0.5]], "relaxed_in": "r²SCAN", "starting_structure": "a calculated one from the Alexandria database"}, "values": {"log_moment_slope_with_log_volume": 8.57, "hydrostatic_bulk_modulus_GPa": 243}, "ground_state": {"method": "r²SCAN", "program": "dft", "energy_above_hull_meV_per_atom": 85, "magnetic_order": "ferromagnetic"}, "notes_on_the_results": {"notes": ["With 2% less and more volume (steps of 0.02 in ln V), and the shape and atoms relaxed, in the same magnetic order, the pressure changes by +5.11 and −4.59 GPa, which is a bulk modulus of 243 GPa. Each 1% of volume changes a by 0.32%, b by 0.35% and c by 0.33%.", "The integral of the spin density's size, which is 0.51 μB per atom, changes by −16.50% when squeezed and by +17.77% when stretched, so d ln m/d ln V is 8.57. The net moment changes by −0.005 and +0.002 μB per formula unit."]}, "run_times": {"this_property": ["r²SCAN relaxation in a fixed cell, 6 runs (6 atoms, 972 k-points, spin-polarised): from 20 s (3 steps) to 42 s (4 steps) on 16 vCPUs (Intel Xeon), summing to 2.9 min."]}}